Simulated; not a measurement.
{"formula": "C20H14I2N4O2", "space_group": "P-1", "property": "relaxed structure and formation energy", "method": {"name": "r²SCAN+rVV10", "program": "dft", "known_error": "On molecular and organic crystals with hydrogen in our tests, none with a Hubbard U, it put 14 formation energies 0.1 eV per atom below their measured enthalpies, and made volumes 5% too small, on average. Its competing phases and elements may have used any of our builds. Put on one zero, their energies agreed within 0.13 meV per atom in nine of ten, but about one magnetic run in fifty ended in another state."}, "notes": ["The values with spin–orbit coupling rest on a further run, with no atom moved. All the others leave it out.", "The hull is built from a list of measured and predicted phases of these elements, in the same method. Most of those were relaxed by a learned potential and then loosely by DFT, which in a few left the potential's cell as it was.", "The formation energy leaves out zero-point energy, which matters with so much hydrogen, and in our tests those of compounds rich in N–H bonds lay 0.06 to 0.19 eV per atom below their measured enthalpies.", "The cohesive energy is relative to free atoms, and not to free molecules.", "An organic compound can lie far above the hull and still keep, since its bonds change only over high barriers.", "The groups are judged by their atoms' distances, and leave out bonds to metals.", "A label such as C1 counts that element's sites, in the structure's order.", "The formation energy is relative to graphite, H₂ molecules, O₂ molecules, N₂ molecules and solid I₂.", "Our list of phases has no other structure of this formula, so none was compared.", "In a crystal of molecules, the gap in r²SCAN+rVV10 was typically 35 to 45% narrower than by G₀W₀ in our tests."], "structure": {"cell": {"a": 4.984, "b": 9.81, "c": 10.52, "alpha": 97.94, "beta": 93.57, "gamma": 101.42}, "sites": [["C", "2i", 0.0354, 0.1044, 0.18], ["C", "2i", 0.0489, 0.4675, 0.5383], ["C", "2i", 0.0669, 0.653, 0.8897], ["C", "2i", 0.1388, 0.3547, 0.2073], ["C", "2i", 0.1654, 0.8934, 0.9165], ["C", "2i", 0.1618, 0.4023, 0.6248], ["C", "2i", 0.1927, 0.2312, 0.2443], ["C", "2i", 0.2674, 0.3441, 0.7045], ["C", "2i", 0.4119, 0.2386, 0.351], ["C", "2i", 0.4469, 0.9398, 0.5372], ["H", "2i", 0.0641, 0.0047, 0.2057], ["H", "2i", 0.1157, 0.5577, 0.9182], ["H", "2i", 0.1614, 0.0897, 0.4467], ["H", "2i", 0.2526, 0.4562, 0.2555], ["H", "2i", 0.2883, 0.9914, 0.9682], ["H", "2i", 0.4336, 0.3377, 0.4166], ["H", "2i", 0.3886, 0.7603, 0.6874], ["O", "2i", 0.2025, 0.9062, 0.5551], ["N", "2i", 0.2183, 0.7749, 0.9515], ["N", "2i", 0.3555, 0.1209, 0.4208], ["I", "2i", 0.466, 0.2739, 0.846]], "relaxed_in": "r²SCAN+rVV10", "before_relaxation": {"source": "a measured one from the Crystallography Open Database", "space_group": "P-1", "cell": {"a": 4.973, "b": 9.899, "c": 11.033, "alpha": 96.6, "beta": 95.18, "gamma": 99.82}, "sites": [["C", "2i", 0.034, 0.1015, 0.183], ["C", "2i", 0.049, 0.4723, 0.5377], ["C", "2i", 0.072, 0.6643, 0.8926], ["C", "2i", 0.126, 0.3429, 0.2044], ["C", "2i", 0.165, 0.8952, 0.9118], ["C", "2i", 0.173, 0.4068, 0.6254], ["C", "2i", 0.1841, 0.2233, 0.244], ["C", "2i", 0.284, 0.352, 0.7021], ["C", "2i", 0.4018, 0.2316, 0.3495], ["C", "2i", 0.4493, 0.9414, 0.5375], ["H", "2i", 0.0663, 0.0174, 0.2052], ["H", "2i", 0.1049, 0.5817, 0.9181], ["H", "2i", 0.182, 0.082, 0.4285], ["H", "2i", 0.2195, 0.4285, 0.2432], ["H", "2i", 0.2685, 0.9789, 0.95], ["H", "2i", 0.4102, 0.3166, 0.4043], ["H", "2i", 0.4212, 0.7657, 0.6815], ["O", "2i", 0.2152, 0.9126, 0.5552], ["N", "2i", 0.2165, 0.7798, 0.9515], ["N", "2i", 0.3482, 0.115, 0.4174], ["I", "2i", 0.4694, 0.2788, 0.8421]]}}, "values": {"formation_energy_eV_per_atom": 0.073, "energy_above_hull_meV_per_atom": 407, "cohesive_energy_eV_per_atom": 5.04, "band_gap_eV": 2.82, "gap_is_direct": false, "least_direct_gap_eV": 2.94, "density_g_per_cm3": 1.99, "volume_Å3_per_atom": 11.84, "magnetic_order": "none", "formation_energy_with_spin_orbit_eV_per_atom": 0.074, "band_gap_with_spin_orbit_eV": 2.75, "least_direct_gap_with_spin_orbit_eV": 2.89, "covalent_groups_of_non_metals_per_formula_unit": {"C14H14N4O2": 1, "C6I2": 1}, "dimensions_of_bonding": 0, "is_polar": false, "nearest_neighbours_Å": {"H–N": 1.02, "C–H": 1.08, "C–C": 1.23, "C–O": 1.23, "C–N": 1.33, "C–I": 2.01}, "neighbours": {"C1 and C4": "1 H at 1.08 Å and 2 C at 1.38 to 1.39 Å (C–C–C 119°)", "C2 and C6": "2 C at 1.23 to 1.34 Å (177 to 179° apart)", "C3 and C5": "1 H at 1.08 to 1.09 Å, 1 N at 1.34 Å and 1 C at 1.38 to 1.39 Å (N–C–C 123°)", "C7": "3 C (2 at 1.39 and 1 at 1.50 Å)", "C8": "1 C at 1.23 Å and 1 I at 2.01 Å (C–C–I 173°)", "C9": "2 H at 1.09 and 1.10 Å (106° apart), 1 N at 1.44 Å and 1 C at 1.50 Å (N–C–C 112°)", "C10": "1 O at 1.23 Å, 1 N at 1.33 Å (O–C–N 125°) and 1 C at 1.53 Å", "H1, H2, H4, H5, H6 and H7": "1 C at 1.08 to 1.10 Å", "H3": "1 N at 1.02 Å, facing 1 O at 1.82 Å (N–H···O 153°)", "O": "1 C at 1.23 Å", "N1": "2 C at 1.34 Å (117° apart)", "N2": "1 H at 1.02 Å and 2 C at 1.33 and 1.44 Å (C–N–C 122°)", "I": "1 C at 2.01 Å"}, "lowest_mixture_of_other_formulas": [{"formula": "C", "share_of_atoms": 0.452}, {"formula": "NH4I", "space_group": "P4/nmm", "share_of_atoms": 0.286, "formation_energy_eV_per_atom": -0.499, "structure_is_from": "the Materials Project"}, {"formula": "NH4CH2O2N", "space_group": "Ibam", "share_of_atoms": 0.262, "formation_energy_eV_per_atom": -0.731, "structure_is_from": "the Materials Project"}], "energy_above_that_mixture_meV_per_atom": 407}, "measured": ["Measured at an unlisted temperature: a = 4.973 Å, b = 9.899 Å, c = 11.033 Å, α = 96.60°, β = 95.18° and γ = 99.82° (Goroff et al., Organic letters, 2005; COD 1506537). The relaxed volume is 5.9% smaller. In the measured cell, the relaxed fractional coordinates put every atom but H within 0.13 Å of its measured place, and every H within 0.31 Å. A measured place of H is often rough, above all where it was found with X-rays, which hardly see H and put it too near the atom that it is bonded to. One C atom's nearest O in the measured crystal lies at 1.19 Å, and in the relaxed one those two lie 1.23 Å apart. One C atom's nearest C in the measured crystal lies at 1.20 Å, and in the relaxed one those two lie 1.23 Å apart. Either the calculation or the measurement may be at fault, since published coordinates are often much less sure than the cell.", "Measured: volume 12.40 Å³/atom (293 K, diffraction).", "Measured: volume 12.58 Å³/atom (293 K, diffraction)."], "notes_on_the_results": {"notes": ["DFT reaches this structure both by itself and after a learned potential has taken the relaxation's first steps. No distortion of lower symmetry was looked for, except any that an order of spins or orbitals brings, so the crystal may be unstable against one.", "Its volume ends 6% smaller than in the measured structure from which it began. The calculation leaves out thermal and zero-point expansion.", "The strongest bonds, judged by their lengths, form separate C₁₄H₁₄O₂N₄ and C₆I₂ groups, and the shortest contact between those is H–O at 1.82 Å. That joins two of one kind of part, and not parts of different kinds. Between atoms other than H it is N–I at 2.72 Å.", "No moments survive from a start with parallel spins.", "The band gap is indirect, from the zone-boundary point k = (0.5, 0, −0.5) to the zone-boundary point k = (0, 0.5, −0.5). The least direct gap lies at the zone-boundary point k = (0, 0.5, 0). Here k is in the reciprocal axes of the conventional cell."]}, "run_times": {"relaxation_and_ground_state": ["The learned potential PET-MAD, first guess at the structure, which DFT may not use (42 atoms): 23 s on 4 vCPUs (Intel Xeon).", "r²SCAN+rVV10 single point, 3 runs (42 atoms): from 13 s (16 k-points) to 28 s (20 k-points, spin-polarised) on 16 vCPUs (Intel Xeon), summing to 67 s.", "r²SCAN+rVV10 relaxation, 4 runs (42 atoms): from 25 s (20 k-points, 2 steps) to 38 s (84 k-points, 2 steps) on 16 vCPUs (Intel Xeon), summing to 2.2 min.", "r²SCAN+rVV10 single point with band energies, 2 runs (42 atoms, 20 k-points): 34 s (bands at 88 k-points) and 47 s (bands at 60 k-points) on 16 vCPUs (Intel Xeon).", "r²SCAN+rVV10+SOC single point with band energies (42 atoms, 16 k-points, bands at 11 k-points): 34 s on 16 vCPUs (Intel Xeon).", "Together these used 85 vCPU-minutes."]}}